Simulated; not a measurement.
{"formula": "MgZrCoRh", "space_group": "P4mm", "property": "plasma frequency and Fermi velocity", "method": {"name": "r²SCAN", "program": "The DFT code and BoltzTraP2 26.3.1", "known_error": "In our tests on 28 metals, its plasma frequencies missed the measured ones by 13% in the median and were mostly too high, most of all in the magnets Fe and FeSn, at 1.7 and 2.6 times the measured."}, "notes": ["BoltzTraP2 interpolated the bands from 2541 irreducible k-points. The sums over the Fermi surface are at 300 K, without spin–orbit coupling. The plasma frequency is Drude's, unscreened. All electrons are taken to have one mean free path λ, which isn't calculated. Correlations that make electrons heavier are left out.", "These are the figures of the magnetic order that is given, and can change much with that order.", "The remaining notes are on the crystal's structure and ground state.", "r²SCAN puts the magnetic metals Cr, Fe and Co too low in energy beside many of their compounds, so one that has been made can seem unstable, most of all where that element is among its competing phases.", "r²SCAN can give a metal moments that are too large, or that the real one lacks, and can choose the wrong order."], "structure": {"cell": {"a": 3.202, "c": 6.175}, "sites": [["Mg", "1a", 0, 0, 0], ["Zr", "1a", 0, 0, 0.4899], ["Co", "1b", 0.5, 0.5, 0.2507], ["Rh", "1b", 0.5, 0.5, 0.7446]], "relaxed_in": "r²SCAN", "starting_structure": "a calculated one from the Alexandria database"}, "values": {"plasma_frequency_eV": 2.4, "rms_fermi_velocity_1e5_m_per_s": 3.04, "resistivity_times_mean_free_path_1e-16_ohm_m2": 28.7, "lowest_plasma_frequency_eV": 1.53, "highest_plasma_frequency_eV": 2.73, "resistivity_times_mean_free_path_along_best_axis_1e-16_ohm_m2": 22.5, "resistivity_times_mean_free_path_along_worst_axis_1e-16_ohm_m2": 63.6}, "ground_state": {"method": "r²SCAN", "program": "dft", "energy_above_hull_meV_per_atom": 76, "magnetic_order": "antiferromagnetic"}, "notes_on_the_results": {"notes": ["The plasma frequency is 2.73 eV in the ab plane and 1.53 along c, with a root mean square of 2.40. On their own k-mesh, these sums have 0.38 states per eV and atom at the Fermi level.", "The resistivity times λ is 22.5 × 10⁻¹⁶ Ω m² in the ab plane and 63.6 along c, with a harmonic mean of 28.7."]}, "run_times": {"this_property": ["r²SCAN single point with band energies, 13 runs (8 atoms, 1,734 k-points, spin-polarised): from 22 s (bands at 396 k-points) to 75 s (bands at 320 k-points) on 16 vCPUs, summing to 12 min.", "BoltzTraP2, band interpolation and Boltzmann transport, 5 runs (8 atoms, 16 bands): from 5 s (72 irreducible k-points) to 60 s (2,541 irreducible k-points) on 4 vCPUs (AMD EPYC), summing to 96 s.", "Together these used 3.3 vCPU-hours."]}}